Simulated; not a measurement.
{"formula": "Sr2NiPaO6", "space_group": "C2/m", "property": "relaxed structure and formation energy", "method": {"name": "r²SCAN+U (U = 2.4 eV on Ni)", "program": "dft", "known_error": "On oxides and halides with a U in our tests, it missed measured formation enthalpies by 0.03 eV per atom and volumes by 1% on average."}, "notes": ["A learned potential took the relaxation's first steps, and DFT finished it. No distortion of lower symmetry was looked for, except any that an order of spins or orbitals brings, so the crystal may be unstable against one.", "The values with spin–orbit coupling rest on a further run, with no atom moved and the spins started along c. All the others leave it out. With Pa to Cm we haven't tested the coupling's effect on the formation energy against measurement, and it can differ much between functionals and between programs.", "The hull is built from a list of measured and predicted phases of these elements, in the same method. Most of those were relaxed by a learned potential and then loosely by DFT, which in a few left the potential's cell as it was.", "The energies of the metals with a U, and of O₂, F₂ and Cl₂, each have a shift that is fitted to measured formation enthalpies.", "A label such as O1 counts that element's sites, in the structure's order.", "Our list of phases has no other structure of this formula, so none was compared.", "Few compounds of Pa have been made, so a missing competing phase is likelier than usual.", "Protactinium has no stable isotope, so this crystal is radioactive.", "In our tests on oxides, the gap in r²SCAN with a U missed measured ones by 0.5 eV on average, and was about as often too wide as too narrow.", "r²SCAN+U can choose the wrong magnetic order, or give one to a crystal that really has none."], "caution": "Some of these results are doubtful; see the notes after them.", "values": {"formation_energy_eV_per_atom": -2.946, "energy_above_hull_meV_per_atom": 53, "band_gap_eV": 0.29, "gap_is_direct": false, "least_direct_gap_eV": 0.56, "density_g_per_cm3": 6.85, "volume_Å3_per_atom": 13.6, "magnetic_order": "ferromagnetic", "kind_of_order_is_decided_in_this_method": false, "net_moment_μB_per_formula_unit": 1.0, "formation_energy_with_spin_orbit_eV_per_atom": -2.961, "band_gap_with_spin_orbit_eV": 0.25, "dimensions_of_bonding": 3, "is_polar": false, "nearest_neighbours_Å": {"Ni–O": 1.9, "Pa–O": 2.1, "Sr–O": 2.53}, "neighbours": {"Sr": "12 O at 2.53 to 3.30 Å [distorted SrO₁₂ cuboctahedron]", "Ni": "6 O (4 at 1.90 and 2 at 2.19 Å) [NiO₆ octahedron, uneven bonds]", "Pa": "6 O (2 at 2.10 and 4 at 2.18 Å) [PaO₆ octahedron, angles 86 to 94°]", "O1": "1 Pa at 2.10 Å, 1 Ni at 2.19 Å and 3 Sr (1 at 2.53 and 2 at 2.86 Å)", "O2": "1 Ni at 1.90 Å, 1 Pa at 2.18 Å and 4 Sr (2 at 2.62 to 2.65 and 2 at 3.10 to 3.30 Å)"}, "shortest_distances_of_other_pairs_Å": {"Sr–Ni": 3.46, "Sr–Pa": 3.52, "Sr–Sr": 3.91}, "lowest_mixture_of_other_formulas": [{"formula": "Sr4Ni3O9", "space_group": "P321", "share_of_atoms": 0.4, "formation_energy_eV_per_atom": -2.105, "structure_is_from": "the Materials Project"}, {"formula": "SrPa2O6", "space_group": "C2/m", "share_of_atoms": 0.3, "formation_energy_eV_per_atom": -3.964, "structure_is_from": "our own calculations"}, {"formula": "Sr4Pa2O9", "space_group": "P2_1/c", "share_of_atoms": 0.25, "formation_energy_eV_per_atom": -3.625, "structure_is_by_analogy": true}, {"formula": "NiO", "space_group": "Fm-3m", "share_of_atoms": 0.05, "formation_energy_eV_per_atom": -1.234, "structure_is_from": "the Materials Project"}], "energy_above_that_mixture_meV_per_atom": 53}, "structure": {"cell": {"a": 10.002, "b": 5.636, "c": 5.742, "beta": 122.85}, "sites": [["Sr", "4i", 0.2569, 0, 0.7711], ["Ni", "2a", 0, 0, 0], ["Pa", "2d", 0, 0.5, 0.5], ["O", "4i", 0.2534, 0, 0.327], ["O", "8j", 0.0396, 0.236, 0.8079]], "relaxed_in": "r²SCAN+U (U = 2.4 eV on Ni)", "before_relaxation": {"source": "a calculated one from the Alexandria database", "space_group": "C2/m", "cell": {"a": 10.05, "b": 5.803, "c": 5.877, "beta": 124.92}, "sites": [["Sr", "4i", 0.2537, 0, 0.7647], ["Ni", "2a", 0, 0, 0], ["Pa", "2d", 0, 0.5, 0.5], ["O", "4i", 0.2449, 0, 0.3211], ["O", "8j", 0.0416, 0.2444, 0.7988]]}}, "notes_on_the_results": {"notes": ["Another state ties with parallel spins, which are shown by convention.", "Through its 12 O, Sr shares faces with 6 Sr, 4 Ni and 4 Pa, and corners with 12 Sr. Through its 6 O, Ni shares faces with 8 Sr, and corners with 6 Pa. Through its 6 O, Pa shares faces with 8 Sr, and corners with 6 Ni.", "The formation energy is relative to fcc Sr (ferromagnetic in r²SCAN, unlike the real metal; the moments lower that metal by about 8 meV per Sr atom), Ni's fitted energy, tetragonal Pa and O₂'s fitted energy.", "The magnetic order is undecided, since the lowest states are too close to rank with confidence.", "The gap depends on the order: in r²SCAN+U and on the same k-points, another state, with opposed spins and no net moment, has a gap that is 0.18 eV wider.", "Occupations of the d shells' natural orbitals, out of 1 for each spin, with U = 2.4 eV on Ni: Ni, majority 1.00 × 3, 0.99, 0.62 and minority 1.00 × 2, 0.99, 0.35, 0.21.", "The electrons with a U may settle in several states, and this is the lowest that a search found in this cell.", "The band gap is indirect, from the zone-boundary point k = (1, 0, −0.5) to the zone-boundary point k = (1, 0, 0). Both edges of the gap belong to the majority spin. The least direct gap within one spin lies at a point near k = (0.67, 0, −0.04). Here k is in the reciprocal axes of the conventional cell.", "Spin–orbit coupling changes the gap by at most a third, and on average narrows the direct gaps by under a third of the least one, so the bands are taken not to be inverted by it."]}, "run_times": {"relaxation_and_ground_state": ["The learned potential PET-OMat, first guess at the structure, which DFT may not use (10 atoms): 11 s on 4 vCPUs (AMD EPYC).", "r²SCAN+U single point, 12 runs (10 atoms): from 22 s (48 k-points, spin-polarised, light settings) to 58 s (144 k-points, spin-polarised, light settings) on 4 vCPUs (Intel Xeon), summing to 8.5 min.", "r²SCAN+U single point, 9 runs (spin-polarised): from 12 s (20 atoms, 72 k-points, light settings) to 54 s (20 atoms, 160 k-points) on 16 vCPUs, summing to 4.1 min.", "r²SCAN+U search for the lowest filling of the orbitals, 3 runs (10 atoms, spin-polarised, light settings): from 17 s (3×3×3 k-mesh) to 43 s (16 k-points) on 4 vCPUs (Intel Xeon), summing to 84 s.", "r²SCAN+U relaxation (10 atoms, 300 k-points, spin-polarised, 8 steps): 1.9 min on 16 vCPUs (AMD EPYC).", "r²SCAN+U single point with band energies, 3 runs (10 atoms, 320 k-points, spin-polarised): from 14 s (bands at 15 k-points) to 22 s (bands at 272 k-points) on 16 vCPUs (AMD EPYC), summing to 52 s.", "r²SCAN+U single point with band energies (10 atoms, 100 k-points, bands at 16 k-points, spin-polarised): 66 s on 4 vCPUs (Intel Xeon).", "r²SCAN+U+SOC single point with band energies, 2 runs (10 atoms, 100 k-points): 58 s (bands at 16 k-points) and 1.7 min (with a search for the band edges over many further k-points) on 16 vCPUs.", "Together these used 3.3 vCPU-hours."]}}